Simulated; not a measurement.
{"series": "Core levels after adsorption of compounds of Hf on bare RuAl(110)", "what_changes": "the ligands", "about": "These values are gathered from the members' own records, and the series may have further members that aren't given here. A pair of members is compared in the methods that have both. The methods disagree on it if two put it in opposite orders, each by more than any stated margin, and it's otherwise too close to tell if one is within that margin. Signs are counted likewise. A percentage is null where the mean size is within the margin. Agreement between methods doesn't show that they're right.", "quantities": [{"quantity": "Hf 4f7/2 binding energy from the Fermi level, in eV", "methods_and_checks": ["Plane-wave PAW DFT in VASP 6.6.1, as the difference of total energies with and without a core hole, corrected on a surface for the hole's periodic images. Each functional takes the same structure, which r²SCAN+rVV10 in our DFT code relaxed, mostly from a learned potential's proposal. Each element's binding energies are tied to one measured line, so the functionals' agreement on their size shows little, and it's their changes between members that test them. The runs have a frozen core, and on our test molecules r²SCAN's 2p shifts of Al, Si, P and S were on average 6 to 7% larger than all-electron PySCF's, by up to 0.6 eV, and some metals' were off by as large a share or more. A small shift whose initial- and final-state parts nearly cancel can be off by a larger one. A member with unlike atoms of an element gives the sort that its note names. Unless the quantity names an element, that atom can be of another element from one member to the next, as the one that binds comes first. Outside metals each face has its own zero, its vacuum level, so a change of binding energy between faces includes that of their potentials, and spectra wouldn't show it as it stands. Members can differ in their site and coverage, and their own records have the known errors."], "members": [{"member": "HfCl4", "note": "4f7/2 of Hf in HfCl4, bonded to 4 Cl, and to Al of the surface; its sort is unchecked against measurements", "r²SCAN": 15.6, "RPBE": 15.47, "PBEsol": 15.4}, {"member": "HfI4", "note": "4f7/2 of Hf in HfI4, bonded to 4 I, and to 2 Ru and 2 Al of the surface; its own record has a doubt; its sort is unchecked against measurements", "r²SCAN": 15.4, "RPBE": 15.32, "PBEsol": 15.28}, {"member": "HfCp(NMe2)3", "note": "4f7/2 of Hf in HfCp(NMe2)3, bonded to 3 N and C, and to Ru and Al of the surface; its own record has a doubt; its sort is unchecked against measurements", "r²SCAN": 14.92, "RPBE": 14.83, "PBEsol": 14.72}], "agreement": {"margin": 0.1, "all methods": {"on_each_member's_sign": {"agree": 3, "disagree": 0}, "on_each_pair's_order": {"agree": 3, "disagree": 0}}, "RPBE against r²SCAN": {"on_each_member's_sign": {"agree": 3, "disagree": 0}, "on_each_pair's_order": {"agree": 3, "disagree": 0}, "mean_difference": -0.1, "mean_absolute_difference_as_percent_of_the_mean_size": 0.7, "mean_absolute_difference_in_changes_between_members_as_percent_of_their_mean_size": 7.4}, "PBEsol against r²SCAN": {"on_each_member's_sign": {"agree": 3, "disagree": 0}, "on_each_pair's_order": {"agree": 3, "disagree": 0}, "mean_difference": -0.173, "mean_absolute_difference_as_percent_of_the_mean_size": 1.1, "mean_absolute_difference_in_changes_between_members_as_percent_of_their_mean_size": 11.8}}}, {"quantity": "shift of the named atom's line from the free molecule's, in eV", "methods_and_checks": ["Plane-wave PAW DFT in VASP 6.6.1, as the difference of total energies with and without a core hole, corrected on a surface for the hole's periodic images. Each functional takes the same structure, which r²SCAN+rVV10 in our DFT code relaxed, mostly from a learned potential's proposal. Each element's binding energies are tied to one measured line, so the functionals' agreement on their size shows little, and it's their changes between members that test them. The runs have a frozen core, and on our test molecules r²SCAN's 2p shifts of Al, Si, P and S were on average 6 to 7% larger than all-electron PySCF's, by up to 0.6 eV, and some metals' were off by as large a share or more. A small shift whose initial- and final-state parts nearly cancel can be off by a larger one. A member with unlike atoms of an element gives the sort that its note names. Unless the quantity names an element, that atom can be of another element from one member to the next, as the one that binds comes first. Outside metals each face has its own zero, its vacuum level, so a change of binding energy between faces includes that of their potentials, and spectra wouldn't show it as it stands. Members can differ in their site and coverage, and their own records have the known errors."], "members": [{"member": "HfCl4", "note": "4f7/2 of Hf in HfCl4, bonded to 4 Cl, and to Al of the surface; counted from free HfCl4's Hf bonded to 4 Cl; its sort is unchecked against measurements", "r²SCAN": -3.92, "RPBE": -3.86, "PBEsol": -3.69}, {"member": "HfI4", "note": "4f7/2 of Hf in HfI4, bonded to 4 I, and to 2 Ru and 2 Al of the surface; counted from free HfI4's Hf bonded to 4 I; its own record has a doubt; its sort is unchecked against measurements", "r²SCAN": -3.15, "RPBE": -3.02, "PBEsol": -2.88}, {"member": "HfCp(NMe2)3", "note": "4f7/2 of Hf in HfCp(NMe2)3, bonded to 3 N and C, and to Ru and Al of the surface; counted from free HfCp(NMe2)3's Hf bonded to 3 N and 5 C; its own record has a doubt; its sort is unchecked against measurements", "r²SCAN": -0.78, "RPBE": -0.82, "PBEsol": -0.65}], "agreement": {"margin": 0.1, "all methods": {"on_each_member's_sign": {"agree": 3, "disagree": 0}, "on_each_pair's_order": {"agree": 3, "disagree": 0}}, "RPBE against r²SCAN": {"on_each_member's_sign": {"agree": 3, "disagree": 0}, "on_each_pair's_order": {"agree": 3, "disagree": 0}, "mean_difference": 0.05, "mean_absolute_difference_as_percent_of_the_mean_size": 2.9, "mean_absolute_difference_in_changes_between_members_as_percent_of_their_mean_size": 5.4}, "PBEsol against r²SCAN": {"on_each_member's_sign": {"agree": 3, "disagree": 0}, "on_each_pair's_order": {"agree": 3, "disagree": 0}, "mean_difference": 0.21, "mean_absolute_difference_as_percent_of_the_mean_size": 8.0, "mean_absolute_difference_in_changes_between_members_as_percent_of_their_mean_size": 4.5}}}, {"quantity": "shift from the substrate's own line, of a surface atom that the species has changed, in eV", "methods_and_checks": ["Plane-wave PAW DFT in VASP 6.6.1, as the difference of total energies with and without a core hole, corrected on a surface for the hole's periodic images. Each functional takes the same structure, which r²SCAN+rVV10 in our DFT code relaxed, mostly from a learned potential's proposal. Each element's binding energies are tied to one measured line, so the functionals' agreement on their size shows little, and it's their changes between members that test them. The runs have a frozen core, and on our test molecules r²SCAN's 2p shifts of Al, Si, P and S were on average 6 to 7% larger than all-electron PySCF's, by up to 0.6 eV, and some metals' were off by as large a share or more. A small shift whose initial- and final-state parts nearly cancel can be off by a larger one. A member with unlike atoms of an element gives the sort that its note names. Unless the quantity names an element, that atom can be of another element from one member to the next, as the one that binds comes first. Outside metals each face has its own zero, its vacuum level, so a change of binding energy between faces includes that of their potentials, and spectra wouldn't show it as it stands. Members can differ in their site and coverage, and their own records have the known errors."], "members": [{"member": "HfCl4", "note": "3d5/2 of surface Ru bonded to 6 Al and 4 Ru, and to Cl of the species; its sort is unchecked against measurements", "r²SCAN": 0.2, "RPBE": 0.18, "PBEsol": 0.19}, {"member": "HfI4", "note": "3d5/2 of surface Ru bonded to 6 Al and 4 Ru, and to Hf and I of the species; its own record has a doubt; its sort is unchecked against measurements", "r²SCAN": 0.36, "RPBE": 0.35, "PBEsol": 0.35}, {"member": "HfCp(NMe2)3", "note": "3d5/2 of surface Ru bonded to 6 Al and 4 Ru, and to 2 C of the species; its own record has a doubt; its sort is unchecked against measurements", "r²SCAN": 0.25, "RPBE": 0.24, "PBEsol": 0.23}], "agreement": {"margin": 0.1, "all methods": {"on_each_member's_sign": {"agree": 3, "disagree": 0}, "on_each_pair's_order": {"agree": 2, "disagree": 0, "too_close_to_tell": 1}}, "RPBE against r²SCAN": {"on_each_member's_sign": {"agree": 3, "disagree": 0}, "on_each_pair's_order": {"agree": 2, "disagree": 0, "too_close_to_tell": 1}, "mean_difference": -0.0133, "mean_absolute_difference_as_percent_of_the_mean_size": 4.9, "mean_absolute_difference_in_changes_between_members_as_percent_of_their_mean_size": 6.3}, "PBEsol against r²SCAN": {"on_each_member's_sign": {"agree": 3, "disagree": 0}, "on_each_pair's_order": {"agree": 2, "disagree": 0, "too_close_to_tell": 1}, "mean_difference": -0.0133, "mean_absolute_difference_as_percent_of_the_mean_size": 4.9, "mean_absolute_difference_in_changes_between_members_as_percent_of_their_mean_size": 6.2}}}]}